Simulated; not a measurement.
{"formula": "Ba3HfSn2O9", "space_group": "P-3m1", "property": "shifts of the vibrations at Γ with pressure", "method": {"name": "harmonic modes at Γ, from force constants by perturbation theory in r²SCAN, in cells with 2% less and more volume, with the shape and atoms relaxed", "program": "The DFT code, with our own scripts for the modes and their slopes", "known_error": "In our tests on 14 insulators without moments, half of 62 measured slopes, all under 10 cm⁻¹ per GPa, were met within 0.4, and nine in ten within 1.1."}, "notes": ["A Grüneisen parameter is −d ln ν/d ln V, and a slope is that times the frequency over the bulk modulus, both at zero pressure and 0 K.", "In our tests, two codes' Grüneisen parameters differed by up to 0.15 for lines above 170 cm⁻¹, and mostly by up to 0.4 for those from 90 to 150, and none under 90 was compared. For a line near 90 cm⁻¹ that pressure softens fast, they were −5.9 and −4.4.", "Polar modes are taken at their transverse frequencies.", "The values leave out spin–orbit coupling.", "The remaining notes are on the crystal's structure and ground state.", "The gap in r²SCAN is typically 20 to 30% too narrow, by our tests."], "structure": {"cell": {"a": 5.862, "c": 7.181}, "sites": [["Ba", "1a", 0, 0, 0], ["Ba", "2d", "1/3", "2/3", 0.3303], ["Hf", "1b", 0, 0, 0.5], ["Sn", "2d", "1/3", "2/3", 0.833], ["O", "3e", 0.5, 0, 0], ["O", "6i", 0.1671, 0.8329, 0.6673]], "relaxed_in": "r²SCAN", "starting_structure": "a calculated one from the Alexandria database"}, "values": {"highest_mode_slope_cm-1_per_GPa": 7.5, "highest_mode_gruneisen_parameter": 1.56, "least_gruneisen_parameter_of_modes_from_50_cm-1": 0.1, "modes": [{"frequency_cm-1": 99, "symmetry": "A2u", "allowed_in": "infrared", "gruneisen_parameter": 2.4, "slope_cm-1_per_GPa": 1.4, "kinetic_energy_and_motion": "Ba 88%"}, {"frequency_cm-1": 102, "symmetry": "A1g", "allowed_in": "Raman", "gruneisen_parameter": 2.5, "slope_cm-1_per_GPa": 1.6, "kinetic_energy_and_motion": "Ba 94%"}, {"frequency_cm-1": 103, "symmetry": "Eu", "allowed_in": "infrared", "gruneisen_parameter": 2.3, "slope_cm-1_per_GPa": 1.4, "kinetic_energy_and_motion": "Ba 91%"}, {"frequency_cm-1": 106, "symmetry": "Eg", "allowed_in": "Raman", "gruneisen_parameter": 2.3, "slope_cm-1_per_GPa": 1.5, "kinetic_energy_and_motion": "Ba 95%"}, {"frequency_cm-1": 124, "symmetry": "Eu", "allowed_in": "infrared", "gruneisen_parameter": 2.6, "slope_cm-1_per_GPa": 2.0, "kinetic_energy_and_motion": "Ba 57%"}, {"frequency_cm-1": 125, "symmetry": "A2u", "allowed_in": "infrared", "gruneisen_parameter": 2.6, "slope_cm-1_per_GPa": 2.0, "kinetic_energy_and_motion": "Ba 58%, Sn 18%"}, {"frequency_cm-1": 139, "symmetry": "A1u", "allowed_in": "neither Raman nor infrared", "gruneisen_parameter": 0.2, "slope_cm-1_per_GPa": 0.2, "kinetic_energy_and_motion": "O 100%"}, {"frequency_cm-1": 146, "symmetry": "Eu", "allowed_in": "infrared", "gruneisen_parameter": 1.6, "slope_cm-1_per_GPa": 1.4, "kinetic_energy_and_motion": "O 77%"}, {"frequency_cm-1": 158, "symmetry": "A2g", "allowed_in": "neither Raman nor infrared", "gruneisen_parameter": 0.1, "slope_cm-1_per_GPa": 0.1, "kinetic_energy_and_motion": "O 100%"}, {"frequency_cm-1": 160, "symmetry": "Eg", "allowed_in": "Raman", "gruneisen_parameter": 1.4, "slope_cm-1_per_GPa": 1.3, "kinetic_energy_and_motion": "O 78%, Sn 19%"}, {"frequency_cm-1": 212, "symmetry": "A2u", "allowed_in": "infrared", "gruneisen_parameter": 1.37, "slope_cm-1_per_GPa": 1.8, "kinetic_energy_and_motion": "Hf 57%, O 20%"}, {"frequency_cm-1": 221, "symmetry": "Eu", "allowed_in": "infrared", "gruneisen_parameter": 0.96, "slope_cm-1_per_GPa": 1.3, "kinetic_energy_and_motion": "Hf 49%, O 41%"}, {"frequency_cm-1": 239, "symmetry": "A1u", "allowed_in": "neither Raman nor infrared", "gruneisen_parameter": 0.55, "slope_cm-1_per_GPa": 0.8, "kinetic_energy_and_motion": "O 100%"}, {"frequency_cm-1": 241, "symmetry": "Eu", "allowed_in": "infrared", "gruneisen_parameter": 0.57, "slope_cm-1_per_GPa": 0.8, "kinetic_energy_and_motion": "O 100%"}, {"frequency_cm-1": 244, "symmetry": "A1g", "allowed_in": "Raman", "gruneisen_parameter": 1.43, "slope_cm-1_per_GPa": 2.1, "kinetic_energy_and_motion": "Sn 87%"}, {"frequency_cm-1": 259, "symmetry": "Eu", "allowed_in": "infrared", "gruneisen_parameter": 0.99, "slope_cm-1_per_GPa": 1.6, "kinetic_energy_and_motion": "O 56%, Sn 42%"}, {"frequency_cm-1": 260, "symmetry": "A2u", "allowed_in": "infrared", "gruneisen_parameter": 1.01, "slope_cm-1_per_GPa": 1.6, "kinetic_energy_and_motion": "O 60%, Sn 39%"}, {"frequency_cm-1": 264, "symmetry": "Eg", "allowed_in": "Raman", "gruneisen_parameter": 0.96, "slope_cm-1_per_GPa": 1.5, "kinetic_energy_and_motion": "Sn 75%, O 24%"}, {"frequency_cm-1": 337, "symmetry": "Eu", "allowed_in": "infrared", "gruneisen_parameter": 0.8, "slope_cm-1_per_GPa": 1.6, "kinetic_energy_and_motion": "O 99%"}, {"frequency_cm-1": 359, "symmetry": "Eg", "allowed_in": "Raman", "gruneisen_parameter": 0.6, "slope_cm-1_per_GPa": 1.3, "kinetic_energy_and_motion": "O 98%"}, {"frequency_cm-1": 381, "symmetry": "A2u", "allowed_in": "infrared", "gruneisen_parameter": 0.75, "slope_cm-1_per_GPa": 1.8, "kinetic_energy_and_motion": "O 96%"}, {"frequency_cm-1": 404, "symmetry": "A1g", "allowed_in": "Raman", "gruneisen_parameter": 0.64, "slope_cm-1_per_GPa": 1.6, "kinetic_energy_and_motion": "O 94%"}, {"frequency_cm-1": 489, "symmetry": "Eu", "allowed_in": "infrared", "gruneisen_parameter": 3.2, "slope_cm-1_per_GPa": 9.6, "kinetic_energy_and_motion": "O 100%; stretches Sn–O"}, {"frequency_cm-1": 584, "symmetry": "Eg", "allowed_in": "Raman", "gruneisen_parameter": 2.42, "slope_cm-1_per_GPa": 8.7, "kinetic_energy_and_motion": "O 99%; stretches Sn–O and Hf–O"}, {"frequency_cm-1": 592, "symmetry": "A2u", "allowed_in": "infrared", "gruneisen_parameter": 2.37, "slope_cm-1_per_GPa": 8.6, "kinetic_energy_and_motion": "O 97%; stretches Sn–O"}, {"frequency_cm-1": 594, "symmetry": "Eu", "allowed_in": "infrared", "gruneisen_parameter": 2.43, "slope_cm-1_per_GPa": 8.9, "kinetic_energy_and_motion": "O 96%; stretches Sn–O"}, {"frequency_cm-1": 738, "symmetry": "A2u", "allowed_in": "infrared", "gruneisen_parameter": 1.81, "slope_cm-1_per_GPa": 8.2, "kinetic_energy_and_motion": "O 98%; stretches Sn–O"}, {"frequency_cm-1": 783, "symmetry": "A1g", "allowed_in": "Raman", "gruneisen_parameter": 1.56, "slope_cm-1_per_GPa": 7.5, "kinetic_energy_and_motion": "O 98%; stretches Sn–O and Hf–O"}], "bulk_modulus_GPa": 163, "percent_change_of_axes_for_1_percent_of_volume": {"a": 0.33, "c": 0.33}}, "ground_state": {"method": "r²SCAN", "program": "dft", "energy_above_hull_meV_per_atom": 0, "magnetic_order": "none"}, "notes_on_the_results": {"notes": ["A separate calculation of its harmonic spectrum, by frozen waves, found no imaginary mode at its own wavevectors."]}, "run_times": {"this_property": ["r²SCAN relaxation in a fixed cell, 5 runs (15 atoms, 243 k-points): from 9 s (2 steps) to 13 s (4 steps) on 16 vCPUs (AMD EPYC), summing to 52 s.", "r²SCAN DFPT Γ-point phonons with their ground state, 3 runs (15 atoms, 4×4×4 k-mesh): 24 to 29 s each on 16 vCPUs (Intel Xeon), summing to 78 s.", "Together these used 35 vCPU-minutes."]}}